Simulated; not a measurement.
{"formula": "KAg2PSeS3", "space_group": "Cm", "property": "relaxed structure and formation energy", "method": {"name": "r²SCAN", "program": "dft", "known_error": "On compounds other than oxides and halides in our tests, it missed measured formation enthalpies by 0.06 eV per atom and volumes by 1.6% on average. Its competing phases and elements may have used any of our builds. Put on one zero, their energies agreed within 0.13 meV per atom in nine of ten, but about one magnetic run in fifty ended in another state."}, "notes": ["A learned potential took the relaxation's first steps, and DFT finished it. No distortion of lower symmetry was looked for, except any that an order of spins or orbitals brings, so the crystal may be unstable against one.", "The hull is built from a list of measured and predicted phases of these elements, in the same method. Most of those were relaxed by a learned potential and then loosely by DFT, which in a few left the potential's cell as it was.", "In our tests the cohesive energies of 22 transition metals missed by 0.4 eV per atom on average, and a compound carries its elements' errors in proportion.", "A label such as S1 counts that element's sites, in the structure's order.", "Our list of phases has no other structure of this formula, so none was compared.", "r²SCAN puts Cu's and Ag's filled d levels too high, so such a compound's gap is typically 0.6 to 1.1 eV too narrow, and can close."], "values": {"formation_energy_eV_per_atom": -0.565, "energy_above_hull_meV_per_atom": 4, "cohesive_energy_eV_per_atom": 3.24, "band_gap_eV": 1.38, "gap_is_direct": false, "least_direct_gap_eV": 1.85, "density_g_per_cm3": 4.07, "volume_Å3_per_atom": 23.51, "magnetic_order": "none", "dimensions_of_bonding": 3, "is_polar": true, "nearest_neighbours_Å": {"P–S": 2.05, "P–Se": 2.23, "Ag–S": 2.57, "K–S": 3.2}, "neighbours": {"K": "6 S at 3.20 to 3.53 Å and 2 Se at 3.25 and 3.43 Å [KS₆Se₂ triangular dodecahedron]", "Ag": "3 S (1 at 2.57 and 2 at 2.62 Å) and 1 Se at 2.69 Å [AgS₃Se, with angles of 95 to 142°]", "P": "3 S at 2.05 Å and 1 Se at 2.23 Å", "Se": "1 P at 2.23 Å, 2 Ag at 2.69 Å and 2 K at 3.25 and 3.43 Å", "S1": "1 P at 2.05 Å, 2 Ag at 2.57 Å and 2 K at 3.20 and 3.53 Å", "S2": "1 P at 2.05 Å, 2 Ag at 2.62 Å and 2 K at 3.25 and 3.45 Å"}, "shortest_distances_of_other_pairs_Å": {"K–Ag": 3.86}, "lowest_mixture_of_other_formulas": [{"formula": "KAgPS3", "space_group": "P2_1/c", "share_of_atoms": 0.281, "formation_energy_eV_per_atom": -0.717, "structure_is_by_analogy": true}, {"formula": "KAg2PS4", "space_group": "I-42m", "share_of_atoms": 0.25, "formation_energy_eV_per_atom": -0.598, "structure_is_from": "the Materials Project"}, {"formula": "Ag7PSe6", "space_group": "P2_13", "share_of_atoms": 0.219, "formation_energy_eV_per_atom": -0.167, "structure_is_from": "the Materials Project"}, {"formula": "K3AgP2S7", "space_group": "P2_1/c", "share_of_atoms": 0.203, "formation_energy_eV_per_atom": -0.87, "structure_is_by_analogy": true}, {"formula": "AgSe2", "space_group": "Pnnm", "share_of_atoms": 0.047, "formation_energy_eV_per_atom": -0.088, "structure_is_by_analogy": true}], "energy_above_that_mixture_meV_per_atom": 4}, "structure": {"cell": {"a": 8.344, "b": 9.455, "c": 6.259, "beta": 130.37}, "sites": [["K", "2a", 0, 0, 0], ["Ag", "4b", -0.003, 0.2559, 0.4789], ["P", "2a", 0.4802, 0, 0.9673], ["Se", "2a", 0.8163, 0, 0.3566], ["S", "2a", 0.452, 0, 0.6159], ["S", "4b", 0.345, 0.1804, 0.9708]], "relaxed_in": "r²SCAN", "before_relaxation": {"source": "a calculated one from the Open Quantum Materials Database", "space_group": "Cm", "cell": {"a": 8.482, "b": 9.496, "c": 6.319, "beta": 130.9}, "sites": [["K", "2a", 0, 0, 0], ["Ag", "4b", 0.0003, 0.2568, 0.4932], ["P", "2a", 0.4829, 0, 0.9737], ["Se", "2a", 0.8229, 0, 0.3599], ["S", "2a", 0.4478, 0, 0.6178], ["S", "4b", 0.3508, 0.1805, 0.9818]]}}, "notes_on_the_results": {"notes": ["Through its 1 Se and 3 S, Ag shares corners with 4 Ag (Ag–S/Se–Ag 128 to 131°) and 4 P. Through its 1 Se and 3 S, P shares corners with 8 Ag. That count leaves out K.", "The formation energy is relative to bcc K, fcc Ag, black P (measured enthalpies usually start from red P or else from white P, which lies higher), trigonal Se and orthorhombic S₈.", "No moments survive from a start with parallel spins.", "The band gap is indirect, from the zone-boundary point k = (1, 0, −0.5) to Γ. The least direct gap lies at the zone-boundary point k = (1, 0, −0.5). Here k is in the reciprocal axes of the conventional cell."]}, "run_times": {"relaxation_and_ground_state": ["The learned potential PET-MAD, first guess at the structure, which DFT may not use (8 atoms): 8 s on 4 vCPUs (AMD EPYC).", "r²SCAN single point, 2 runs (8 atoms): 20 s (60 k-points, spin-polarised) and 28 s (192 k-points) on 4 vCPUs.", "r²SCAN relaxation (8 atoms, 60 k-points, 6 steps): 25 s on 4 vCPUs (Intel Xeon).", "r²SCAN single point with band energies, 2 runs (8 atoms, 60 k-points): 13 s (bands at 10 k-points) and 27 s (bands at 104 k-points) on 4 vCPUs.", "Together these used 8.1 vCPU-minutes."]}}